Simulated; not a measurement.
{"formula": "Y0.75Sn0.25MgCu4", "space_group": "F-43m", "property": "random alloy", "of": {"alloy": "Y1-xSnxMgCu4", "x": 0.25}, "method": {"name": "r²SCAN on a special quasirandom cell of 96 atoms, at 0 K and without the entropy of mixing", "program": "The DFT code, and icet 4.0 for the arrangement", "known_error": "We have no test on such alloys, and in our tests on eight alloys of two metals, the mixing energy missed the measured or fitted one by 17 meV per atom on average, and by 48 in Cu–Au."}, "notes": ["In our tests two codes' mixing energies differed by up to 1.3 meV per atom, which here would be 0.04 eV in the interaction parameter.", "Neither end member was found to have moments, and the cell was calculated without spin.", "The cell holds only 4 Sn atoms, so it is a rough stand-in for a random alloy.", "The distances are means over each shared site's 16 nearest atoms.", "r²SCAN puts grey tin, the reference for Sn, about 0.1 eV per atom too far below white tin, the metal (against the real difference in Mehl et al., arXiv:2010.07168). So a metal's formation energy can be about 0.1 eV too high for each Sn atom, as our fit to measured intermetallics also finds, with a wide scatter. That changes its energy above the hull only where elemental Sn is a competing phase."], "values": {"mixing_energy_meV_per_atom": 13.1, "interaction_parameter_eV_per_shared_site": 0.419, "formation_energy_eV_per_atom": -0.185, "density_g_per_cm3": 6.86, "volume_Å3_per_atom": 15.11, "volume_above_vegards_law_percent": 0.3, "mean_nearest_neighbour_distances_Å": {"Y–Mg": 3.12, "Y–Cu": 2.96, "Sn–Mg": 3.0, "Sn–Cu": 2.95}}, "structure": {"cell": {"a": 7.132}, "sites": [[{"Y": 0.75, "Sn": 0.25}, "4a", 0, 0, 0], ["Mg", "4c", 0.25, 0.25, 0.25], ["Cu", "16e", 0.624, 0.624, 0.624]], "relaxed_in": "r²SCAN", "starting_structure": "one between the relaxed YMgCu4 and MgCu4Sn, both begun in the structure of YMgCu4, which is a calculated one from the Materials Project"}, "ground_state": {"method": "r²SCAN", "program": "dft", "energy_above_hull_meV_per_atom": 56}, "notes_on_the_results": {"notes": ["Among measured and predicted phases the hull is of YMg2Cu9 (P6_3/mmc), YMgCu4 (F-43m), MgCu2 (Fd-3m) and YCuSn (F-43m), and lies 43 meV per atom below the end members in this structure, from which the mixing energy is taken.", "The mixing energy takes the end members on their usual meshes, and would be 13.1 meV per atom with them on the cell's own k-points. In our tests on small cells of metals, the k-points left errors of up to 4 meV per atom in the mixing energy.", "The structure is the supercell's average, in YMgCu4's symmetry, and the atoms lie up to 0.16 Å from its sites. A learned potential took the relaxation's first steps, and DFT finished it.", "The formation energy is relative to grey Sn, hcp Y (ferromagnetic in r²SCAN, unlike the real metal; the moments lower that metal by about 40 meV per Y atom), hcp Mg and fcc Cu."]}, "run_times": {"this_property": ["r²SCAN single point, 5 runs (6 atoms): from 3 s (7×7×7 k-mesh, light settings) to 13 s (5×5×5 k-mesh, spin-polarised) on 4 vCPUs, summing to 40 s.", "r²SCAN relaxation (6 atoms, 432 k-points, 5 steps): 6 s on 4 vCPUs (AMD EPYC 9R45).", "r²SCAN single point with band energies (6 atoms, 8×8×8 k-mesh, bands at 96 k-points): 17 s on 4 vCPUs (Intel Xeon Platinum 8488C).", "The learned potential PET-MAD, first guess at the structure, which DFT may not use (6 atoms): 7 s on 4 vCPUs (AMD EPYC).", "r²SCAN single point, 5 runs (6 atoms): from 3 s (7×7×7 k-mesh, light settings) to 5 s (1,024 k-points) on 4 vCPUs (AMD EPYC), summing to 20 s.", "r²SCAN single point (96 atoms, 4×4×4 k-mesh): 8.2 min on 16 vCPUs (Intel Xeon).", "r²SCAN relaxation (6 atoms, 432 k-points, 4 steps): 5 s on 4 vCPUs (AMD EPYC).", "r²SCAN relaxation (96 atoms, 3×3×3 k-mesh, 4 steps): 6.2 min on 16 vCPUs (Intel Xeon).", "r²SCAN single point with band energies (6 atoms, 8×8×8 k-mesh, bands at 96 k-points): 7 s on 4 vCPUs (AMD EPYC).", "The learned potential PET-MAD, relaxations of the shaken end members, with the choice of their supercell (96 atoms): 48 s on 4 vCPUs (AMD EPYC).", "icet and the learned potential PET-MAD, search for a special quasirandom structure, and its relaxation to start DFT from (96 atoms): 39 s on 4 vCPUs (AMD EPYC).", "Together these used 4.0 vCPU-hours.", "Its runs, timed or not, include those on its pure end members."]}}